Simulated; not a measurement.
{"formula": "Cs3Sn4Br12", "space_group": "Im-3m", "property": "Mössbauer parameters", "of": {"nucleus": "119Sn"}, "method": {"name": "r²SCAN+rVV10", "program": "dft", "known_error": "In our tests its isomer shifts missed 27 measured ones by 0.12 mm/s on average, and its splittings were typically a quarter off, and too large for tin(II)."}, "notes": ["The parameters are for atoms at rest. Velocities are for the γ ray of 23.87 keV. The splitting has the sign of eQVzz, for the excited level's tabulated quadrupole moment Q of −132 mb (Stone, IAEA, INDC(NDS)-0833, 2021).", "The isomer shift is against CaSnO₃ or SnO₂, from the density at the nucleus by a straight line that is fitted to the measured shifts of 27 sites. How well it ranks similar crystals hasn't been tested.", "Spin–orbit coupling is left out, which can move the gradients at and beside Sn. In our tests it moved some heavy elements' by next to nothing, and Bi's in Bi₂Se₃ by over half."], "caution": "The crystal's structure or ground state is in some doubt; see the notes after the results.", "values": {"sites": {"Sn": {"isomer_shift_mm_per_s": 3.62, "quadrupole_splitting_mm_per_s": -0.1, "Vzz_1e21_V_per_m2": 1.25, "asymmetry": 0, "Vzz_axis": "along ⟨111⟩"}}}, "structure": {"cell": {"a": 11.375}, "sites": [["Cs", "6b", 0, 0.5, 0.5], ["Sn", "8c", 0.25, 0.25, 0.25], ["Br", "24h", 0, 0.2547, 0.2547]], "relaxed_in": "r²SCAN+rVV10", "starting_structure": "a calculated one from the Alexandria database"}, "ground_state": {"method": "r²SCAN+rVV10", "program": "dft", "energy_above_hull_meV_per_atom": 48, "magnetic_order": "none"}, "notes_on_the_results": {"notes": ["By Löwdin's projections, Sn's valence shell holds 1.79 s and 1.60 p electrons, of which the p orbital along the axis of Vzz holds 0.52 electrons, and the two across it 0.54 each on average. These counts move charge from anions to cations, so they compare only between sites with like neighbours, and to about 0.03 electron. In our tests an imbalance of under 0.2 electron followed the gradient poorly. In a few test crystals an s electron was worth about +3.6 mm/s of shift, and a p electron −0.4.", "The remaining notes are on the crystal's structure and ground state.", "The crystal's relaxation began in space group Im-3 with 19 atoms in the primitive cell, and ended within 0.03 Å of the higher symmetry of space group Im-3m.", "In our runs, under 1% of the halogen-rich crystals that began from a measured structure were metals without moments. So the real crystal may distort, split its valences or take moments, and have a gap, though HSE06 seldom opened one in such a metal's own structure."]}, "run_times": {"this_property": ["r²SCAN+rVV10 single point with electric field gradients, 2 runs (19 atoms): 15 s (5×5×5 k-mesh) and 17 s (256 k-points) on 16 vCPUs (Intel Xeon).", "r²SCAN+rVV10 single point (19 atoms, 5×5×5 k-mesh): 16 s on 16 vCPUs (Intel Xeon).", "Together these used 13 vCPU-minutes."]}}